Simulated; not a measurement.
{"formula": "GdAcO3", "space_group": "Pnma", "property": "Mössbauer parameters", "of": {"nucleus": "155Gd"}, "method": {"name": "r²SCAN", "program": "dft", "known_error": "In our tests its isomer shifts missed 17 measured ones by 0.02 mm/s on average, of a range of 0.7."}, "notes": ["The parameters are for atoms at rest. Velocities are for the γ ray of 86.5 keV. The coupling is eQVzz, for the ground level's tabulated quadrupole moment Q of +1270 mb (Stone, IAEA, INDC(NDS)-0833, 2021).", "The isomer shift is against a source in SmPd₃, from the density at the nucleus by a straight line that is fitted to the measured shifts of 17 sites. Thirteen of those sites are in closely related silicides, and none is in an oxide. In our tests on three metals, Vzz was 0.4 to 1.6 times the measured one.", "Spin–orbit coupling is left out, which can move the gradients at and beside Gd. In our tests it moved some heavy elements' by next to nothing, and Bi's in Bi₂Se₃ by over half.", "The gradients are those of the magnetic state, whose order, uneven filling of the orbitals or slight distortion can give a site a gradient or an asymmetry that the structure's symmetry forbids.", "The remaining notes are on the crystal's structure and ground state.", "The gap in r²SCAN is typically 20 to 30% too narrow, by our tests.", "r²SCAN can choose the wrong magnetic order, or give one to a crystal that really has none."], "caution": "The crystal's structure or ground state is in some doubt; see the notes after the results.", "structure": {"cell": {"a": 6.252, "b": 8.724, "c": 6.063}, "sites": [["Gd", "4a", 0, 0, 0], ["Ac", "4c", 0.0491, 0.25, 0.4851], ["O", "4c", 0.4457, 0.25, 0.622], ["O", "8d", 0.1972, 0.5656, 0.696]], "relaxed_in": "r²SCAN", "starting_structure": "a calculated one from the Open Quantum Materials Database"}, "values": {"sites": {"Gd": {"isomer_shift_mm_per_s": 0.45, "quadrupole_coupling_mm_per_s": 2.71, "Vzz_1e21_V_per_m2": 6.17, "asymmetry": 0.6, "Vzz_axis": "at 69° to its shortest bond (to O)"}}}, "ground_state": {"method": "r²SCAN", "program": "dft", "energy_above_hull_meV_per_atom": 8, "magnetic_order": "antiferromagnetic", "kind_of_order_is_decided_in_this_method": false}, "notes_on_the_results": {"notes": ["No hyperfine field is given, since in our tests at Eu and Gd its contact part was 3 to 8 times the whole measured field.", "The remaining notes are on the crystal's structure and ground state.", "The magnetic order is undecided, since the lowest states are too close to rank with confidence.", "The gap depends on the order: in r²SCAN and on the same k-points, another state, with a net moment of 3.5 μB per formula unit, has a gap that is 0.26 eV narrower."]}, "run_times": {"this_property": ["r²SCAN single point with electric field gradients (20 atoms, 120 k-points, spin-polarised): 78 s on 16 vCPUs (Intel Xeon)."]}}